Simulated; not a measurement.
{"formula": "TlAcI", "space_group": "R-3m", "property": "electric field gradients and quadrupole couplings", "method": {"name": "r²SCAN+rVV10", "program": "dft", "known_error": "In our tests on 74 crystals, 83 quadrupole couplings of various elements lay typically 10% from the measured ones, and within 25% four times in five, though small ones can be far off."}, "notes": ["The gradients are for atoms at rest. Vzz is the tensor's principal value of largest size. A coupling is the size of eQVzz/h, for the isotope's tabulated quadrupole moment Q (Stone, IAEA, INDC(NDS)-0833, 2021).", "Spin–orbit coupling is left out, which can move the gradients at and beside Tl and I. In our tests it moved some heavy elements' by next to nothing, and Bi's in Bi₂Se₃ by over half.", "We haven't compared a gradient at Tl and Ac with measurement, so the known error doesn't cover it.", "The remaining notes are on the crystal's structure and ground state.", "Without spin–orbit coupling, the gap in r²SCAN+rVV10 of a halide of Tl or Pb is typically about 10% too narrow.", "With spin–orbit coupling a gap in r²SCAN+rVV10 is usually too narrow, so it needn't be nearer the real one than the gap without."], "values": {"sites": {"Tl": {"Vzz_1e21_V_per_m2": -7.18, "asymmetry": 0.0}, "Ac": {"Vzz_1e21_V_per_m2": 5.19, "asymmetry": 0.0}, "I": {"Vzz_1e21_V_per_m2": -3.87, "asymmetry": 0.0, "Vzz_axis": "along c", "isotope": "127I", "quadrupole_coupling_size_MHz": 64.4, "highest_NQR_line_MHz": 19.3}}}, "structure": {"cell": {"a": 4.817, "c": 35.47}, "sites": [["Tl", "6c", 0, 0, 0.1515], ["Ac", "6c", 0, 0, 0.4357], ["I", "6c", 0, 0, 0.2877]], "relaxed_in": "r²SCAN+rVV10", "starting_structure": "a calculated one from the Alexandria database"}, "ground_state": {"method": "r²SCAN+rVV10", "program": "dft", "energy_above_hull_meV_per_atom": 0, "magnetic_order": "none"}, "notes_on_the_results": {"notes": ["By Löwdin's projections, I's p orbital along the axis of Vzz holds 1.75 electrons, and the two across it 1.73 each on average. These counts move charge from anions to cations, so they compare only between sites with like neighbours, and to about 0.03 electron. In our tests an imbalance of under 0.2 electron followed the gradient poorly."]}, "run_times": {"this_property": ["r²SCAN+rVV10 single point with electric field gradients (6 atoms, 200 k-points): 33 s on 4 vCPUs (Intel Xeon).", "r²SCAN+rVV10 single point (6 atoms, 200 k-points): 40 s on 4 vCPUs (Intel Xeon).", "Together these used 4.9 vCPU-minutes."]}}